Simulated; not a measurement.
{"formula": "AgIn5Se8", "space_group": "P-42m", "property": "point defect", "of": {"defect": "N on Se's site", "site": ["Se", "4n", 0.225, 0.225, 0.3883]}, "method": {"name": "r²SCAN+rVV10 supercell at one k-point, searched from several starting structures in PBEsol, corrected for its size, and set against HSE06's band edges", "program": "VASP 6.6.1, with our DFT code for the band edges and the permittivity, and pydefect 0.10.1 for the correction", "known_error": "Twenty-four acceptors' levels were 0.26 eV from measured ones on average, and mostly too deep; formation energies were 0.5 eV off for Schottky and Frenkel pairs, nearly all in halides, and a like calculation of neutral oxygen vacancies was 0.8 eV off."}, "notes": ["Charges from +1 to −1 were calculated, in a supercell of 56 atoms whose images lie 11.6 Å apart. There, at one mean-value k-point, away from Γ, VASP relaxed eleven defect structures with PBEsol, and then, with r²SCAN+rVV10, the best at each charge that the defect held. A relaxation stops, often at its first step in the second functional, once it is predicted to gain under 4 meV more in the first or 8 meV in the second, and that gain is counted. One that runs out of steps may have up to 50 meV left. The size correction (after Kumagai and Oba) uses a static permittivity of 10.4 to 11.5 by axis. Of two sites it is on the one that is lowest at a charge of −1, by 0.82 eV in PBEsol. Its other charges were started only there, and on another site its levels may differ.", "Only the nearest neighbours are listed, so longer bonds may be left out.", "The remaining notes are on the crystal's structure and ground state.", "A real form can lie above another if it is made at high pressure or temperature. DFT can also misrank two forms, as r²SCAN puts rutile above anatase, and hcp Co above bcc.", "r²SCAN+rVV10 puts Cu's and Ag's filled d levels too high, so such a compound's gap is typically 0.6 to 1.1 eV too narrow, and can close."], "caution": "Some of these results are doubtful; see the notes after them.", "values": {"stable_charges": null, "transition_levels": null, "formation_energy_with_fermi_level_at_valence_band_top_eV": null, "formation_energy_with_fermi_level_in_mid_gap_eV": null}, "structure": {"cell": {"a": 5.799, "c": 11.761}, "sites": [["Ag", "1a", 0, 0, 0], ["In", "1b", 0.5, 0.5, 0.5], ["In", "4m", 0, 0.5, 0.2453], ["Se", "4n", 0.225, 0.225, 0.3883], ["Se", "4n", 0.2754, 0.2754, 0.8836]], "relaxed_in": "r²SCAN+rVV10", "starting_structure": "a measured one from the Crystallography Open Database"}, "ground_state": {"method": "r²SCAN+rVV10", "program": "our DFT code", "energy_above_hull_meV_per_atom": 6, "magnetic_order": "none"}, "notes_on_the_results": {"notes": ["The band edges are HSE06's, by our DFT code, 1.2 eV apart. Aligned by the mean electrostatic potential, HSE06's valence-band top lies 0.36 eV below r²SCAN+rVV10's, and its conduction-band bottom 0.19 eV above r²SCAN+rVV10's, whose gap is 0.63 eV with the supercell's settings. Unless it is said below, a deep level stays put while those edges move, so its depth changes by that edge's shift.", "The defect's levels aren't settled, since at a charge of 0 the whole cell rearranged. Started from the same rearrangement, the perfect supercell gains nothing that matters in PBEsol, so the rearrangement is the defect's own, and reaches too far for this cell.", "The study goes on without counting those runs of the defect, so none of the numbers below is settled. As the Fermi level rises through the gap, the defect's charge goes from 0 to −1. (0/−1) lies 0.10 eV above the valence-band top and 1.08 eV below the conduction-band bottom: its hole traps itself on a single N (one with 3 In neighbours), though it is at the point of spreading. That comes from the closed shell's own orbital, counted from the band edge, which avoids the self-interaction that spreads such a carrier. This level moves with that edge, so HSE06's shift is no part of its depth.", "At a charge of −1, it has 3 In at 2.10 to 2.14 Å, where Se had 3 In at 2.61 to 2.66 Å, and lies 0.4 Å off the site. At a charge of 0 the defect has the trapped hole. 58% of its orbital is on one N, with 8% on one Se nearby. The N's 3 bonds to In, of 2.10 to 2.14 Å, lengthen by 0.04 Å. The N moves 0.32 Å relative to those neighbours.", "Formation energy, not settled: 2.82 eV with the Fermi level in mid-gap (3.31 eV at the valence-band top and 2.23 eV at the conduction-band bottom), under the conditions of growth that favour the defect most, with chemical potentials, counted from the elements at 0 K, of −1.03 eV for N and −0.68 eV for Se, in equilibrium with elemental Ag, N₂ gas at 1000 K and 1 bar, solid AgIn₃Se₅ (structure by analogy) and solid In₂Se₃ (structure by analogy). These energies put the crystal 2 meV per atom above its competing phases of other formulas, which is within the functional's error, so it is taken as level with them, which narrows the chemical potentials' range or fixes them.", "At a charge of 0 and −1 at least one starting structure didn't settle, or rearranged the whole cell, and is left out.", "These further numbers aren't settled. The distortion that traps the hole costs 0.42 eV, so that its light would peak at 0.66 eV.", "The remaining notes are on the crystal's structure and ground state.", "The crystal lies 6 meV per atom above another structure of this formula, one built by analogy with a form of AgIn₅S₈, in space group F-43m."]}, "run_times": {"this_property": ["Our DFT code, r²SCAN single point, 2 runs (14 atoms): 17 s (32 k-points) and 29 s (100 k-points) on 4 vCPUs (AMD EPYC).", "Our DFT code, r²SCAN single point with band energies (14 atoms, 64 k-points, bands at 59 k-points): 21 s on 16 vCPUs (AMD EPYC).", "Our DFT code, r²SCAN single point with band energies (14 atoms, 64 k-points, bands at 14 k-points): 31 s on 4 vCPUs (AMD EPYC).", "Our DFT code, HSE06 single point with band energies (14 atoms, 75 k-points, bands at 2 k-points): 4.1 min on 16 vCPUs (AMD EPYC).", "Our DFT code, r²SCAN single point with band energies (14 atoms, 75 k-points, bands at 4 k-points): 15 s on 4 vCPUs (AMD EPYC).", "Our DFT code, r²SCAN DFPT Γ-point phonons, permittivity and Born charges with their ground state (14 atoms, 100 k-points, 405-point k-mesh for the density and further k-points of its own for the field's response): 4.1 min on 16 vCPUs (AMD EPYC).", "pydefect, finite-size charge corrections, 17 runs: 2 to 6 s each on 4 vCPUs (AMD EPYC), summing to 47 s.", "Its runs, timed or not, include those on the perfect crystal, and any on an element, but not those behind its hull of competing phases."]}}